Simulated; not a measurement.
{"formula": "NaLaNiWO6", "space_group": "P2_1/m", "property": "surface energy and band edges", "of": {"face": "(0 1 0)", "termination": "half a plane of O, with NaLaNiWO2 at 1.33 Å beneath it as cut"}, "method": {"name": "r²SCAN+U (U = 2.4 eV on Ni and 3 eV on W) on a slab, with HSE06 for the band edges that are marked so", "program": "dft", "known_error": "Magnets with a gap are untested, and on ten faces of other crystals ionisation energies were on average 0.8 eV too low in r²SCAN and 0.4 eV off in HSE06, and up to 1.7 and 1.1 too low. No slab in those tests had a U."}, "notes": ["The slab was started in the crystal's magnetic order, and no other was tried at the face.", "The band edges are the crystal's own, and leave out the face's states in the gap.", "The moments are sizes, for each element's outermost atoms, however deep those lie. Each is within a sphere whose radius is about 0.4 of its atom's shortest bond, so a change in that bond at the face changes the value by that alone.", "The cut leaves half of one plane on each side, and a face that ends in a whole plane can have very different values.", "With a U, the d or f electrons at a face may have several states, and no other was sought.", "The slab is bare and stoichiometric. A learned potential (PET-OMat) chose its cut and starting positions, from which r²SCAN+U relaxed it, with its middle held. A reconstruction may have been missed.", "The remaining notes are on the crystal's structure and ground state.", "In our tests on oxides of divalent Mn or Ni, the gap in r²SCAN with a U was mostly too narrow, by up to 1.8 eV.", "With spin–orbit coupling a gap in r²SCAN+U is usually too narrow, so it needn't be nearer the real one than the gap without.", "r²SCAN+U can choose the wrong magnetic order, or give one to a crystal that really has none."], "caution": "The crystal's structure or ground state is in some doubt; see the notes after the results.", "values": {"surface_energy_J_per_m2": 1.09, "ionisation_energy_eV": 6.75, "electron_affinity_eV": 3.1, "ionisation_energy_hse06_eV": 7.38, "electron_affinity_hse06_eV": 2.87, "gap_at_face_eV": 2.77, "filled_surface_states_above_valence_top_eV": 0.17, "empty_surface_states_below_conduction_bottom_eV": 0.71, "tensile_surface_stress_averaged_over_directions_N_per_m": 0.1, "outer_atoms_move_out_from_slab_middle_A": {"O": {"least": -0.17, "greatest": -0.02}}, "moment_within_spheres_of_topmost_atoms_μB": {"Ni": 1.6}, "their_moment_within_spheres_in_the_crystal_μB": {"Ni": 1.71}}, "structure": {"cell": {"a": 5.529, "b": 5.503, "c": 7.837, "beta": 90.24}, "sites": [["Na", "2e", 0.2344, 0.25, 0.5], ["La", "2e", 0.2513, 0.25, -0.0014], ["Ni", "2e", 0.7476, 0.25, 0.7471], ["W", "2e", 0.7503, 0.25, 0.2707], ["O", "2e", 0.6661, 0.25, 0.4933], ["O", "2e", 0.8235, 0.25, 0.0069], ["O", "4f", 0.0148, 0.5058, 0.7192], ["O", "4f", 0.4914, 0.51, 0.7998]], "relaxed_in": "r²SCAN+U (U = 2.4 eV on Ni and 3 eV on W)", "starting_structure": "a calculated one from the Open Quantum Materials Database", "slab": {"atoms": 120, "thickness_A": 16.5, "surface_cell": {"a": 9.57, "b": 9.61, "gamma": 70.4}}}, "ground_state": {"method": "r²SCAN+U", "program": "dft", "energy_above_hull_meV_per_atom": 0, "magnetic_order": "antiferromagnetic"}, "notes_on_the_results": {"notes": ["The cut breaks 13.8 La–O (2.50 to 2.91 Å), 13.8 Na–O (2.53 to 3.09 Å) and 9.2 Ni–O (2.05 to 2.06 Å) bonds per nm², for the two new faces together.", "The values leave out spin–orbit coupling, which takes the crystal's gap from 3.65 to 3.54 eV, and can move both band edges.", "The remaining notes are on the crystal's structure and ground state.", "The ground state's band edges weren't searched for again with spin–orbit coupling, so its gap with that may be too wide."]}, "run_times": {"this_property": ["The learned potential PET-OMat, first guess at the structure, which DFT may not use (40 atoms): 8 s on 4 vCPUs (Intel Xeon).", "The learned potential PET-OMat, screening and relaxations of candidate slabs, 4 runs: from 5.0 min (at most 96 atoms, 1 face) to 16 min (at most 200 atoms, 9 faces) on 16 vCPUs (AMD EPYC), summing to 32 min.", "r²SCAN+U relaxation in a fixed cell, 8 runs (spin-polarised, cell with vacuum): from 89 s (80 atoms, 6 k-points, 6 steps) to 5.0 min (120 atoms, 6 k-points, 8 steps) on 16 vCPUs (AMD EPYC), summing to 21 min.", "r²SCAN+U single point, 15 runs (spin-polarised): from 18 s (40 atoms, 45 k-points) to 2.6 min (120 atoms, 8 k-points, cell with vacuum) on 16 vCPUs (AMD EPYC), summing to 19 min.", "r²SCAN+U single point with band energies, 6 runs (spin-polarised): from 12 s (40 atoms, 12 k-points, bands at 1 k-point) to 5.8 min (120 atoms, 8 k-points, bands at 18 k-points, cell with vacuum) on 16 vCPUs (AMD EPYC), summing to 21 min.", "HSE06 single point with band energies (40 atoms, 12 k-points, bands at 3 k-points, spin-polarised): 50 s on 16 vCPUs (AMD EPYC).", "HSE06 single point, 4 runs (80 atoms, spin-polarised, cell with vacuum): from 5.5 min (3 k-points) to 14 min (6 k-points) on 16 vCPUs (AMD EPYC), summing to 33 min.", "Together these used 34 vCPU-hours.", "These runs were for 4 cuts of its faces together."]}}